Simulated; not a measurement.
{"film": "amorphous In–Ga–Zn oxide (In:Ga:Zn = 2:1:3)", "defect": "one H in an oxygen vacancy", "method": "Plane-wave PAW DFT in VASP 6.6.1, with the potentials In_d, Ga_d_GW, Zn, O and H, at 450 eV, in a periodic amorphous cell of about 72 metal atoms, made self-consistent at the one k-point (¼, ¼, ¼). Each run begins with a rough one in PBEsol, which in a charged cell gives a BRMIX warning, as it starts from neutral atoms. Every run is a single point at a structure that r²SCAN relaxed in our DFT code, in a cell that a learned potential had quenched. A defect's structure is a minimum from a search about one site. It needn't be the lowest there, nor its charge the stable one. The cell has one defect for about 100 O, and a uniform background cancels any charge. Its O are matched to the perfect film's by the least movement, which also names any vacant site, and a distance from the defect is from the nearest of that site and its H. r²SCAN and LAK are meta-GGAs, and HSE06 is a screened hybrid. A quadrupole coupling, as NMR sees it, is C_Q = eQV_zz/h, where V_zz is the largest principal value in size of the electric field gradient at the nucleus, with the atoms at rest and no spin. η is that tensor's asymmetry, from 0 to 1, and near 1 the sign of C_Q means little. Q is 2.85783 for ²H, −25.58 for ¹⁷O, 772 for ¹¹⁵In, 107 for ⁷¹Ga and 122 for ⁶⁷Zn, in mb (Pyykkö, Mol. Phys. 116, 1328, 2018), the last good to 8%. The cores are frozen, so their polarisation is left out. The atoms described are any H, any hydroxyl's O, the nearest metal to any H on metal and, where electrons are trapped, the nearby metal or pair of metals whose spheres gain most s electrons in r²SCAN. Beside an H, those must also match the metals that hold the electrons in our DFT code. If that leaves no O or no metal, the most changed one is added, which is that within 4 Å whose 1s level the defect moves most, up or down. In, Ga and Zn count as bonded to O within 2.65, 2.35 and 2.5 Å, and to H within 2.45, 2.2 and 2.25, and H to O within 1.3.", "film's_making": "The film is modelled by 7 cubic, periodic and stoichiometric cells of 162 atoms, with no surface and no hydrogen of their own. A learned potential cooled each from a melt, at 10 K/ps from 1,900 to 700 K, at no pressure. 3 more of this film's cells were dropped for beginning to crystallise. r²SCAN relaxed the cells to zero pressure, though a cube keeps a shear stress of about 1 GPa, and aged them: it put a vacancy (neutral, and +2) or a proton at each O, or a hydride beside each metal atom, relaxed, undid that and relaxed again, and kept any form that was over 0.04 eV lower with no O–O or metal–metal bond. A wider search can still find lower ones. A sputtered or ALD film isn't made so, and its structure may differ.", "known_errors": "Against PySCF's r²SCAN with all electrons in 11 small molecules, the gradients at In, Ga and Zn were on average 10 to 12% too small with the usual potentials, and 2 to 4% with semicore ones, which free the next s and p shells. With either they were about 4% too small at O, and 3% too large at H. In four cells of amorphous InGaZnO₄, semicore potentials raised In's by 10%, Ga's by 9% and Zn's by 4%. No value here is corrected for that. In five defects' cells with the usual potentials, a cutoff of 600 eV or four k-points moved an element's in r²SCAN by under 1% on average. No larger cell was tried, and no second code has repeated a film.", "lab_check": "Against seven measured couplings of Zn, Ga and O in crystalline oxides and hydroxides, r²SCAN's median miss was 20%, which misses our bar of 15%, LAK's 20% and HSE06's 18%. r²SCAN's were 20 to 26% too small at three Ga, 43% at the one Zn, and up to 17% too large at three O. With semicore potentials, which we tried afterwards, its median miss was 18%. We found none at In or H, or in a film.", "series": "Quadrupole couplings: single H atoms in oxygen vacancies in amorphous In–Ga–Zn oxide (In:Ga:Zn = 2:1:3)", "cell": {"name": "cell 2, site 155", "atoms_with_no_defect": "In24 Ga12 Zn36 O90", "side_Å": 12.63, "film's_density_g/cm³": 6.06}, "charge": "+1", "hydrogen_is": "H on metal", "metals_about_the_vacant_site_in_the_perfect_film": "InGaZn2", "atoms_within_4_Å_of_the_defect_or_described_below,_by_their_numbers_in_this_cell,_xyz_in_Å": "the vacant site: 0.04 -0.21 0.11; H 161: 0.00 0.00 0.00; Ga 30: 0.70 0.50 -1.45; Zn 60: -0.10 0.97 1.76; Zn 64: -2.17 -0.69 -0.78; In 14: 1.25 -2.07 1.37; O 82: 0.69 2.34 -1.30; O 151: 0.78 -0.53 2.79; O 83: 2.53 0.27 -1.35; O 146: -2.23 0.99 -1.60; O 103: 1.05 -2.92 -0.45; O 113: -0.85 -2.60 1.68; O 136: 0.18 -0.07 -3.11; O 128: -1.66 -2.32 -1.50; O 78: -2.03 1.37 2.05; Zn 70: -1.26 2.82 -1.09; O 133: 1.17 2.35 2.09; O 84: -3.24 -1.14 0.74; In 13: -0.85 -3.75 -0.23; O 99: 3.37 -1.74 1.15; Zn 37: -0.61 -1.96 3.51; In 1: 3.07 2.26 -0.74", "nuclei": [{"nucleus": "²H of atom 161", "is": "an H on metal", "neighbours_(and_how_many_O_each_metal_has)": "Ga at 1.68 Å (3 O), Zn at 2.01 Å (3 O); nearest O at 2.77 and 2.88 Å", "C_Q_MHz": {"r²SCAN": 0.051, "LAK": 0.053, "HSE06": 0.053}, "η": {"r²SCAN": 0.14, "LAK": 0.13, "HSE06": 0.15}}, {"nucleus": "¹⁷O of atom 151", "is": "the most changed O within 4 Å", "neighbours_(and_how_many_O_each_metal_has)": "Ga at 1.93 Å (4 O), Zn at 2.02 Å (3 O), Zn at 2.13 Å (4 O), In at 2.14 Å (5 O)", "from_the_defect_Å": 2.79, "in_the_perfect_film": "Ga at 1.88 Å (4 O), Zn at 2.07 Å (4 O), Zn at 2.10 Å (4 O), In at 2.17 Å (6 O)", "moved_from_there_Å": 0.1, "in_the_perfect_film_in_r²SCAN": {"C_Q_MHz": -4.12, "η": 0.59}, "C_Q_MHz": {"r²SCAN": 4.42, "LAK": 4.19, "HSE06": 4.57}, "η": {"r²SCAN": 0.85, "LAK": 0.86, "HSE06": 0.89}}, {"nucleus": "⁷¹Ga of atom 30", "is": "the nearest metal to an H on metal", "neighbours": "O at 1.83, 1.85 and 1.85 Å; H at 1.68 Å; nearest metal In at 3.04 Å", "from_the_defect_Å": 1.68, "in_the_perfect_film": "O at 1.84, 1.85, 1.85 and 1.86 Å; nearest metal Zn at 2.99 Å", "moved_from_there_Å": 0.07, "in_the_perfect_film_in_r²SCAN": {"C_Q_MHz": -8.1, "η": 0.37}, "C_Q_MHz": {"r²SCAN": -9.2, "LAK": -9.4, "HSE06": -10.0}, "η": {"r²SCAN": 0.5, "LAK": 0.47, "HSE06": 0.53}}], "other_atoms_within_4_Å": {"columns": "the atom (and its neighbours), its distance from the defect in Å, C_Q in MHz in the perfect film in r²SCAN, the same here in r²SCAN, LAK and HSE06, and η here in r²SCAN", "rows": ["Zn 60 (3 O and 1 H, was 4 O) 2.01 -18.7 29.0 29.3 29.4 0.47", "Zn 64 (3 O, was 4 O) 2.41 15.9 52.5 53.6 53.3 0.26", "In 14 (5 O, was 6 O) 2.55 207 245 243 259 0.67", "O 82 (In2GaZn) 2.77 2.46 2.61 2.45 2.72 0.23", "O 83 (In2Ga) 2.88 4.49 4.67 4.36 4.89 0.36", "O 146 (InZn3) 2.92 -1.19 -1.86 -1.79 -1.87 0.49", "O 103 (In2Ga) 2.95 4.53 -4.23 -3.97 4.44 0.99", "O 113 (In2Zn2) 2.99 5.68 5.59 5.18 5.85 0.08", "O 136 (GaZn2) 3.12 -3.46 -3.82 -3.68 -3.92 0.38", "O 128 (In2Zn, was In2Zn2) 3.15 3.46 3.86 3.58 4.04 0.35", "O 78 (InGaZn2) 3.19 -2.92 -3.11 -2.99 -3.20 0.37", "Zn 70 (5 O) 3.28 30.4 30.0 30.7 30.3 0.72", "O 133 (Zn3) 3.35 -1.90 -2.39 -2.33 -2.44 0.64", "O 84 (InGaZn2) 3.46 2.11 1.76 1.67 1.85 0.22", "In 13 (5 O) 3.67 366 374 369 389 0.20", "O 99 (In2GaZn) 3.81 -1.44 -1.58 -1.40 -1.73 0.79", "Zn 37 (4 O) 3.88 23.8 29.6 30.2 30.3 0.47", "In 1 (6 O) 3.88 -229 226 225 239 0.92"]}, "run_times": ["r²SCAN ground state, with core levels and field gradients, in VASP, 2 runs (162 atoms): 378 to 1,687 s each on 16 vCPUs (AMD EPYC, Intel Xeon).", "LAK ground state, with core levels and field gradients, in VASP (162 atoms): 424 s on 16 vCPUs (AMD EPYC).", "HSE06 ground state, with core levels and field gradients, in VASP (162 atoms): 2,755 s on 16 vCPUs (AMD EPYC)."]}